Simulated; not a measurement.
{"formula": "CeCd3As3", "space_group": "Cmcm", "property": "refractive index and optical absorption", "method": {"name": "r²SCAN+rVV10 by independent particles, moved to HSE06's gap, without excitons, local fields, phonons or spin–orbit coupling", "program": "dft", "known_error": "We have no test on magnets, and in our tests on 54 other crystals with direct gaps over 1.2 eV, it missed the refractive index measured below the gap by 3% on average."}, "notes": ["In a magnet one shift for all transitions is crude, and those within an ion's own shell, which colour many such crystals, are missing. r²SCAN+rVV10 misplaces the f levels of Ce, so the transitions from or to them are unreliable.", "Spin–orbit coupling, which is left out, splits a partly filled f shell, and may change the gap and this spectrum markedly.", "The onsets share the error of HSE06's gap. We have no test on such magnets, and in our tests on 44 magnetic insulators of 3d metals HSE06 missed the measured gap by 0.7 eV on average.", "The remaining notes are on the crystal's structure and ground state.", "The crystal's relaxation began in space group Ama2 with 14 atoms in the primitive cell, and ended within 0.03 Å of the higher symmetry of space group Cmcm.", "r²SCAN leaves the 4f electron of trivalent Ce at the Fermi level, which can make an insulator a metal. A partly filled 4f shell has several states in r²SCAN, and a calculation can end in one that is up to 0.1 eV per atom above the lowest.", "In our tests on intermetallic compounds and pnictides of trivalent Ce, HSE06 narrowed the gap in over a third, and widened it in most others. So the gap in r²SCAN+rVV10 can be too wide as well as too narrow.", "r²SCAN+rVV10 can choose the wrong magnetic order, or give one to a crystal that really has none."], "caution": "Some of these results are doubtful; see the notes after them.", "structure": {"cell": {"a": 4.408, "b": 7.647, "c": 21.287}, "sites": [["Ce", "4a", 0, 0, 0], ["Cd", "4c", 0, 0.2724, 0.25], ["Cd", "8f", 0, 0.33, 0.627], ["As", "4c", 0, 0.6043, 0.25], ["As", "8f", 0, 0.3345, 0.0784]], "relaxed_in": "r²SCAN+rVV10", "starting_structure": "a calculated one from the Materials Project"}, "values": {"refractive_index_at_long_wavelengths": 3.53, "electronic_permittivity": 12.4, "refractive_index_at_589_nm": 4.43, "refractive_index_at_589_nm_by_polarisation": {"along a": 4.4, "along b": 4.47, "along c": 4.43}, "birefringence_at_long_wavelengths": 0.232, "birefringence_at_589_nm": 0.071, "abbe_number": null, "onset_of_direct_absorption_at_1_per_μm_eV": 1.18, "onset_above_band_gap_eV": 0.04, "onset_of_direct_absorption_at_10_per_μm_eV": 1.98, "direct_absorption_at_589_nm_per_μm": 14, "efficiency_of_an_ideal_solar_cell_0.5_μm_thick_by_direct_absorption_percent": 31.6}, "ground_state": {"method": "r²SCAN+rVV10", "program": "dft", "energy_above_hull_meV_per_atom": 0, "magnetic_order": "antiferromagnetic"}, "notes_on_the_results": {"notes": ["Every transition is moved up by 0.28 eV, which makes the least direct gap 1.14 eV, as in HSE06. That is also its band gap.", "The transition across r²SCAN+rVV10's least direct gap is allowed: its Kane energy 2|p|²/m is 2.15 eV, as a mean over polarisations (6.1 along a, 0.00 along b and 0.35 along c). That is summed over the 2 transitions within about 0.03 eV of the lowest. Another strong transition lies only 0.06 eV higher, and isn't counted.", "Some polarisation reaches 1 per μm at 1.16 eV, and at 1.66 eV all of them do, a spread of 0.50 eV. By axis, it is first reached at 1.16 eV along a, 1.18 eV along b and 1.66 eV along c.", "Up to 8 eV, the mean ε₂, smoothed by 0.1 eV, has a peak of 18 at 3.2 eV.", "Light of 589 nm lies above the direct gap, so the index there is the real part of a complex one, which we haven't tested and which can change fast with the wavelength. The mean index rises by 0.3521 from 656 to 486 nm, for an Abbe number of 9.8, which doesn't count, since the crystal absorbs at or near those wavelengths.", "Sunlight (AM1.5G) offers 43.0 mA/cm² above the band gap of 1.14 eV, of which a film 500 nm thick on a mirror, with no reflection at its front, absorbs 40.6. With only the radiative loss of a perfect absorber with that gap, a film's efficiency would be 31.6%."]}, "run_times": {"this_property": ["HSE06 single point with band energies, 2 runs (28 atoms, 8 k-points, bands at 7 k-points, spin-polarised): 16 to 27 min each on 32 vCPUs.", "PBEsol+U single point, 2 runs (28 atoms, 6 k-points, spin-polarised): 1.8 to 18 min each on 4 vCPUs (Intel Xeon).", "PBEsol+U search for the lowest filling of the orbitals (28 atoms, 6 k-points, spin-polarised, light settings): 5.7 min on 4 vCPUs (Intel Xeon).", "r²SCAN+rVV10 single point with independent-particle optics, 2 runs (28 atoms, 56 k-points, spin-polarised): 9.3 min (1 k-point for the optics, 90 empty bands) and 1.8 h (178 empty bands, k·p interpolation between the k-points) on 16 vCPUs (Intel Xeon).", "Together these used 55 vCPU-hours."]}}